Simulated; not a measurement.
{"formula": "CoNiRhPt", "space_group": "I-4m2", "property": "plasma frequency and Fermi velocity", "method": {"name": "r²SCAN", "program": "The DFT code and BoltzTraP2 26.3.1", "known_error": "In our tests on 28 metals, its plasma frequencies missed the measured ones by 13% in the median and were mostly too high, most of all in the magnets Fe and FeSn, at 1.7 and 2.6 times the measured."}, "notes": ["BoltzTraP2 interpolated the bands from 330 irreducible k-points. The sums over the Fermi surface are at 300 K, without spin–orbit coupling. The plasma frequency is Drude's, unscreened. All electrons are taken to have one mean free path λ, which isn't calculated. Correlations that make electrons heavier are left out.", "These are the figures of the magnetic order that is given, and can change much with that order.", "The remaining notes are on the crystal's structure and ground state.", "The magnetic orders were compared without spin–orbit coupling, which is strong on Rh, and can change which is lowest.", "r²SCAN can give a metal moments that are too large, or that the real one lacks, and can choose the wrong order."], "structure": {"cell": {"a": 3.839, "c": 7.022}, "sites": [["Co", "2a", 0, 0, 0], ["Ni", "2b", 0, 0, 0.5], ["Rh", "2c", 0, 0.5, 0.25], ["Pt", "2d", 0, 0.5, 0.75]], "relaxed_in": "r²SCAN", "starting_structure": "a calculated one from the Alexandria database"}, "values": {"plasma_frequency_eV": 6.6, "rms_fermi_velocity_1e5_m_per_s": 5.63, "resistivity_times_mean_free_path_1e-16_ohm_m2": 7.24, "lowest_plasma_frequency_eV": 6.58, "highest_plasma_frequency_eV": 6.65, "resistivity_times_mean_free_path_along_best_axis_1e-16_ohm_m2": 7.13, "resistivity_times_mean_free_path_along_worst_axis_1e-16_ohm_m2": 7.29, "spin_polarisation_of_current_percent": 19}, "ground_state": {"method": "r²SCAN", "program": "dft", "energy_above_hull_meV_per_atom": 0, "magnetic_order": "ferromagnetic"}, "notes_on_the_results": {"notes": ["The plasma frequency is 6.58 eV in the ab plane and 6.65 along c, with a root mean square of 6.60.", "The resistivity times λ is 7.29 × 10⁻¹⁶ Ω m² in the ab plane and 7.13 along c, with a harmonic mean of 7.24.", "The mean plasma frequency is 5.09 eV for the majority spin and 4.21 eV for the minority spin, which add in squares. In these sums the two spins have 0.16 and 0.52 states per eV and atom, with root-mean-square velocities of 8.85 and 4.12 × 10⁵ m/s. With one relaxation time, the current's spin polarisation is 19%, in favour of the majority spin."]}, "run_times": {"this_property": ["r²SCAN single point with band energies, 3 runs (4 atoms, 4,500 k-points, spin-polarised): from 20 s (bands at 163 k-points) to 25 s (bands at 320 k-points) on 16 vCPUs (AMD EPYC), summing to 66 s.", "BoltzTraP2, band interpolation and Boltzmann transport, 2 runs (4 atoms, 13 bands): 28 s (163 irreducible k-points) and 31 s (330 irreducible k-points) on 4 vCPUs (AMD EPYC).", "Together these used 22 vCPU-minutes."]}}